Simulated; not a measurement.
{"formula": "SrTiF6", "space_group": "Fm-3m", "property": "phonon spectrum", "method": {"name": "harmonic phonons by finite displacements in r²SCAN", "program": "Our DFT code for the forces and phonopy 4.13 for the interpolation, with our own scripts for the force constants and sums", "known_error": "In our tests of r²SCAN, 11 of 136 crystals with a measured structure had an imaginary mode, and in 7 crystals whose lowest mode was at 20i to 73i cm⁻¹, VASP's lay within 9 cm⁻¹ of it."}, "notes": ["The LO–TO splitting is from Born charges and ε∞ found by perturbation theory in our DFT code with r²SCAN.", "The optical frequencies at Γ are without the shift of the longitudinal modes.", "The zone's boundary is listed only where a wave doubles the cell.", "A negative frequency is an imaginary one.", "The remaining notes are on the crystal's structure and ground state.", "The gap of a halide in r²SCAN is typically 25 to 35% too narrow, by our tests."], "caution": "Some of these results are doubtful; see the notes after them.", "structure": {"cell": {"a": 8.571}, "sites": [["Sr", "4a", 0, 0, 0], ["Ti", "4b", 0.5, 0.5, 0.5], ["F", "24e", 0.2817, 0, 0]], "relaxed_in": "r²SCAN", "starting_structure": "a calculated one, made by putting other elements into a structure from the Materials Project or the Crystallography Open Database and relaxing it with the learned potential PET-OMat"}, "values": {"has_imaginary_modes": null, "highest_frequency_cm-1": 685, "optical_frequencies_at_gamma_cm-1": [-14, -14, -14, 135, 135, 135, 152, 152, 152, 263, 263, 263, 300, 300, 300, 486, 486, 550, 550, 550, 643], "highest_longitudinal_frequency_at_gamma_cm-1": 685, "frequencies_at_zone_boundary_cm-1": {"X": [-12, 32, 32, 59, 63, 63, 140, 142, 142, 148, 148, 149, 250, 250, 267, 305, 305, 318, 485, 552, 560, 560, 580, 638], "L": [32, 41, 41, 100, 100, 125, 131, 144, 144, 146, 146, 167, 256, 256, 267, 292, 292, 304, 482, 482, 552, 552, 639, 685]}, "dispersion_cm-1": {"(ζ, 0, 0)": {"ζ = 0": [-14, -14, -14, 0, 0, 0, 135, 135, 135, 152, 152, 204, 263, 263, 263, 299, 299, 300, 486, 486, 550, 550, 643, 685], "ζ = 1/4*": [-14, 13, 13, 17, 17, 68, 136, 136, 136, 152, 152, 195, 261, 261, 264, 298, 301, 301, 486, 487, 551, 551, 642, 680], "ζ = 1/2": [-13, 24, 24, 40, 40, 113, 137, 139, 139, 150, 150, 164, 256, 256, 265, 302, 303, 303, 486, 495, 554, 554, 640, 658], "ζ = 3/4*": [-13, 31, 31, 56, 56, 97, 139, 141, 141, 146, 148, 148, 252, 252, 266, 304, 304, 313, 485, 520, 558, 558, 618, 639], "ζ = 1": [-12, 32, 32, 59, 63, 63, 140, 142, 142, 148, 148, 149, 250, 250, 267, 305, 305, 318, 485, 552, 560, 560, 580, 638]}, "(ζ, ζ, 0)": {"ζ = 0": [-14, -14, -14, 0, 0, 0, 135, 135, 135, 152, 152, 204, 263, 263, 263, 299, 299, 300, 486, 486, 550, 550, 643, 685], "ζ = 1/4*": [13, 20, 21, 25, 65, 73, 134, 137, 139, 151, 152, 193, 261, 261, 262, 295, 299, 302, 483, 487, 550, 553, 641, 682], "ζ = 1/2": [36, 38, 39, 43, 100, 117, 134, 141, 144, 146, 150, 165, 256, 258, 259, 292, 302, 308, 482, 492, 553, 562, 639, 664], "ζ = 3/4*": [24, 53, 55, 58, 73, 84, 140, 141, 142, 146, 149, 157, 252, 253, 262, 299, 305, 316, 484, 511, 557, 574, 620, 639], "ζ = 1": [-12, 32, 32, 59, 63, 63, 140, 142, 142, 148, 148, 149, 250, 250, 267, 305, 305, 318, 485, 552, 560, 560, 580, 638]}, "(ζ, ζ, ζ)": {"ζ = 0": [-14, -14, -14, 0, 0, 0, 135, 135, 135, 152, 152, 204, 263, 263, 263, 299, 299, 300, 486, 486, 550, 550, 643, 685], "ζ = 1/8": [-5, 9, 9, 35, 35, 40, 135, 136, 136, 152, 152, 201, 262, 262, 263, 298, 298, 300, 485, 485, 550, 550, 642, 685], "ζ = 1/4": [20, 27, 27, 66, 66, 78, 133, 140, 140, 151, 151, 192, 259, 259, 265, 296, 296, 302, 484, 484, 551, 551, 641, 685], "ζ = 3/8*": [28, 37, 37, 90, 90, 109, 132, 143, 143, 149, 149, 178, 257, 257, 266, 293, 293, 304, 483, 483, 552, 552, 639, 685], "ζ = 1/2": [32, 41, 41, 100, 100, 125, 131, 144, 144, 146, 146, 167, 256, 256, 267, 292, 292, 304, 482, 482, 552, 552, 639, 685]}}, "density_of_states": {"bin_width_cm-1": 40, "percent_of_modes": [7, 11, 6, 23, 2, 0, 12, 12, 0, 0, 0, 0, 8, 6, 3, 5, 3, 0], "percent_imaginary": 0.5}, "mean_frequency_cm-1": null, "zero_point_energy_meV_per_atom": null, "vibrational_entropy_J_per_K_mol_atoms": null, "isochoric_heat_capacity_J_per_K_mol_atoms": null}, "ground_state": {"method": "r²SCAN", "program": "our DFT code", "energy_above_hull_meV_per_atom": 14, "magnetic_order": "none"}, "notes_on_the_results": {"notes": ["The force constants are from frozen waves at 8 distinct wavevectors, on a superlattice that is at least 24 Å across. One more wave was calculated, where the interpolation was imaginary. 2 further waves were calculated apart, and the interpolation doesn't use them.", "It isn't settled whether any mode is imaginary. The lowest calculated mode is 14i cm⁻¹ at Γ. That mode's stiffness is within the calculation's noise of zero. It has 100% of its kinetic energy on F. F moves furthest.", "The sums over the modes don't count as values, since they need every mode to be real, which is in doubt. With every imaginary mode, which is 0.5% of all, taken as a real one of the same size, the sums over the zone give a mean frequency of 262 cm⁻¹, a zero-point energy of 48.7 meV per atom, and at 298 K an entropy of 30.3 and a heat capacity of 21.0 J/(K·mol of atoms). The lowest gap in the spectrum runs from 204 to 250 cm⁻¹.", "The dispersion's lines are in the reciprocal axes of the conventional cell, and run from Γ up to the wave that doubles the primitive cell. A point with * is interpolated, which is least sure for the lowest branches, and can make a real mode imaginary. At ζ = 0 the longitudinal modes have their shift for that direction. Here the interpolation may well make the lowest modes too soft.", "The remaining notes are on the crystal's structure and ground state.", "The crystal lies 14 meV per atom above another structure of this formula, one built by analogy with a form of BaTiF₆, in space group R-3m."]}, "run_times": {"this_property": ["Our DFT code, r²SCAN single point, 21 runs: from 7 s (8 atoms, 4×4×4 k-mesh) to 47 s (24 atoms, 25 k-points) on 4 vCPUs (AMD EPYC), summing to 8.3 min.", "Our DFT code, r²SCAN single point, 26 runs: from 12 s (32 atoms, 16 k-points) to 51 s (64 atoms, 16 k-points) on 16 vCPUs (AMD EPYC), summing to 9.7 min.", "Our DFT code, r²SCAN DFPT permittivity and Born charges with their ground state (8 atoms, 4×4×4 k-mesh, further k-points of its own for the field's response): 13 s on 4 vCPUs (AMD EPYC).", "phonopy, phonon spectrum and thermal properties from given force constants (8 atoms): 2 s on 4 vCPUs (AMD EPYC).", "phonopy, phonon density of states from given force constants (8 atoms): 3 s on 4 vCPUs (AMD EPYC).", "phonopy, phonon dispersion from given force constants (8 atoms): 2 s on 4 vCPUs (AMD EPYC).", "Together these used 3.2 vCPU-hours."]}}